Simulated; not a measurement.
{"formula": "AgCo3(HPO4)2(PO4)", "space_group": "C2/c", "property": "relaxed structure and formation energy", "method": {"name": "r²SCAN+U (U = 2.3 eV on Co)", "program": "dft", "known_error": "On oxides and halides with a U in our tests, it missed measured formation enthalpies by 0.03 eV per atom and volumes by 1% on average. Its competing phases and elements may have used any of our builds. Put on one zero, their energies agreed within 0.13 meV per atom in nine of ten, but about one magnetic run in fifty ended in another state."}, "notes": ["The hull is built from a list of measured and predicted phases of these elements, in the same method. Most of those were relaxed by a learned potential and then loosely by DFT, which in a few left the potential's cell as it was.", "The energies of the metals with a U, and of O₂, F₂ and Cl₂, each have a shift that is fitted to measured formation enthalpies.", "A label such as Co1 counts that element's sites, in the structure's order.", "Our list of phases has no other structure of this formula, so none was compared.", "In our tests on oxides, the gap in r²SCAN with a U missed measured ones by 0.5 eV on average, and was about as often too wide as too narrow.", "r²SCAN+U can choose the wrong magnetic order, or give one to a crystal that really has none."], "caution": "Some of these results are doubtful; see the notes after them.", "values": {"formation_energy_eV_per_atom": -1.876, "energy_above_hull_meV_per_atom": 0, "band_gap_eV": 3.16, "gap_is_direct": false, "least_direct_gap_eV": 3.19, "density_g_per_cm3": 4.38, "volume_Å3_per_atom": 10.32, "magnetic_order": "ferrimagnetic", "kind_of_order_is_decided_in_this_method": false, "net_moment_μB_per_formula_unit": 3.0, "dimensions_of_bonding": 3, "is_polar": false, "nearest_neighbours_Å": {"H–O": 1.05, "P–O": 1.52, "Co–O": 2.07, "Ag–O": 2.37}, "neighbours": {"Ag": "8 O at 2.37 to 2.99 Å [2 more O at 3.12 Å]", "Co1": "6 O (2 at 2.12, 2 at 2.14 and 2 at 2.20 Å) [CoO₆ octahedron, angles 78 to 107°]", "Co2": "6 O at 2.07 to 2.17 Å [CoO₆ octahedron, angles 78 to 112°]", "H": "1 O at 1.05 Å, facing 1 O at 1.44 Å (O–H···O 169°)", "P1 and P2": "4 O at 1.52 to 1.60 Å", "O1 and O6": "1 P at 1.52 to 1.56 Å, 2 Co at 2.07 to 2.17 Å and 1 Ag at 2.79 to 2.99 Å", "O2": "1 H at 1.44 Å (bonded to another atom), 1 P at 1.54 Å and 1 Co at 2.10 Å (P–O–Co 123°)", "O3": "1 H at 1.05 Å, 1 P at 1.60 Å and 1 Co at 2.20 Å (P–O–Co 125°)", "O4": "1 P at 1.53 Å and 2 Co at 2.09 and 2.14 Å", "O5": "1 P at 1.53 Å, 1 Co at 2.07 Å (P–O–Co 138°) and 2 Ag at 2.37 and 2.53 Å"}, "shortest_distances_of_other_pairs_Å": {"Co–Co": 3.0, "Ag–Co": 3.07, "Ag–P": 3.23, "Ag–Ag": 3.41}, "lowest_mixture_of_other_formulas": [{"formula": "Co7(HPO4)4(PO4)2", "space_group": "P-1", "share_of_atoms": 0.781, "formation_energy_eV_per_atom": -1.964, "structure_is_from": "the Materials Project"}, {"formula": "Ag3PO4", "space_group": "C2/c", "share_of_atoms": 0.127, "formation_energy_eV_per_atom": -1.308, "structure_is_by_analogy": true}, {"formula": "Co2P2O7·2H2O", "space_group": "P2_1/c", "share_of_atoms": 0.054, "formation_energy_eV_per_atom": -1.783, "structure_is_from": "the Materials Project"}, {"formula": "CoH2P2O7", "space_group": "C2/c", "share_of_atoms": 0.038, "formation_energy_eV_per_atom": -1.972, "structure_is_by_analogy": true}], "energy_above_that_mixture_meV_per_atom": -5}, "measured": ["Measured at an unlisted temperature: a = 12.035 Å, b = 12.235 Å, c = 6.541 Å and β = 114.14° (Guesmi and Driss, Acta Crystallographica C, 2001; COD 2012415). The relaxed volume is 1.4% smaller. In the measured cell, the relaxed fractional coordinates put every atom but H within 0.16 Å of its measured place, and every H within 0.29 Å. A measured place of H is often rough, above all where it was found with X-rays, which hardly see H and put it too near the atom that it is bonded to.", "Measured: volume 10.46 Å³/atom (293 K, diffraction)."], "structure": {"cell": {"a": 11.969, "b": 12.201, "c": 6.513, "beta": 114.28}, "sites": [["Ag", "4e", 0, 0.0415, 0.25], ["Co", "4e", 0, 0.7221, 0.25], ["Co", "8f", 0.2118, 0.1634, 0.6217], ["H", "8f", 0.1171, 0.4905, 0.8107], ["P", "4e", 0, 0.3191, 0.25], ["P", "8f", 0.2195, 0.1122, 0.1107], ["O", "8f", 0.0354, 0.2451, 0.4625], ["O", "8f", 0.1076, 0.3934, 0.2678], ["O", "8f", 0.1405, 0.4072, 0.8438], ["O", "8f", 0.1564, 0.1727, 0.8867], ["O", "8f", 0.161, 0, 0.1028], ["O", "8f", 0.2162, 0.1802, 0.3046]], "relaxed_in": "r²SCAN+U (U = 2.3 eV on Co)", "before_relaxation": {"source": "a measured one from the Crystallography Open Database", "space_group": "C2/c", "cell": {"a": 12.035, "b": 12.235, "c": 6.541, "beta": 114.14}, "sites": [["Ag", "4e", 0, 0.0285, 0.25], ["Co", "4e", 0, 0.7213, 0.25], ["Co", "8f", 0.2098, 0.162, 0.622], ["H", "8f", 0.116, 0.467, 0.807], ["P", "4e", 0, 0.3163, 0.25], ["P", "8f", 0.2226, 0.113, 0.1142], ["O", "8f", 0.035, 0.2443, 0.462], ["O", "8f", 0.1068, 0.3922, 0.2663], ["O", "8f", 0.1395, 0.4057, 0.8412], ["O", "8f", 0.1557, 0.1719, 0.8879], ["O", "8f", 0.1628, 0.0006, 0.1069], ["O", "8f", 0.2169, 0.1816, 0.3066]]}}, "notes_on_the_results": {"notes": ["DFT reaches this structure both by itself and after a learned potential has taken the relaxation's first steps. No distortion of lower symmetry was looked for, except any that an order of spins or orbitals brings, so the crystal may be unstable against one.", "Through its 8 O, Ag shares faces with 2 Co, edges with 2 Ag and 3 P, and corners with 6 Co and 2 P. Through its 6 O, Co1 shares edges with 2 Co, and corners with 2 Ag and 6 P. Through its 6 O, Co2 shares a face with 1 Ag, edges with 2 Co, and corners with 2 Ag and 6 P. Through its 4 O, P1 shares an edge with 1 Ag, and corners with 6 Co. Through its 4 O, P2 shares an edge with 1 Ag, and corners with 1 Ag and 6 Co.", "The formation energy is relative to fcc Ag, Co's fitted energy, H₂ molecules, black P (measured enthalpies usually start from red P or else from white P, which lies higher) and O₂'s fitted energy.", "The Ag₃PO₄ in the mixture lies 12 meV per atom below a measured form, which is in space group P-43n (COD 1007043).", "The relaxed crystal is itself among the listed phases, one from the Materials Project, and the Materials Project or the COD lists a sample in its space group.", "The magnetic order is undecided, since the lowest states are too close to rank with confidence.", "Occupations of the d shells' natural orbitals, out of 1 for each spin, with U = 2.3 eV on Co: Co1, majority 1.00 × 5 and minority 1.00 × 2, 0.10, 0.08, 0.03; Co2, majority 1.00 × 4, 0.99 and minority 0.99 × 2, 0.10 × 2, 0.04.", "The electrons with a U may settle in several states, and this is the lowest that a search found in this cell.", "The band gap is indirect, from the zone-boundary point k = (0, 1, 0) to the zone-boundary point k = (0.5, 0.5, −0.5). Both edges of the gap belong to the minority spin. The least direct gap within one spin lies at the zone-boundary point k = (0, 1, 0). Here k is in the reciprocal axes of the conventional cell."]}, "run_times": {"relaxation_and_ground_state": ["The learned potential PET-OMat, first guess at the structure, which DFT may not use (42 atoms): 12 s on 4 vCPUs (Intel Xeon).", "r²SCAN+U single point, 2 runs (42 atoms, 24 k-points, spin-polarised): 25 to 31 s each on 16 vCPUs (AMD EPYC).", "r²SCAN+U search for the lowest filling of the orbitals, 3 runs (42 atoms, 12 k-points, spin-polarised, light settings): 36 s to 11 min each on 16 vCPUs (AMD EPYC), summing to 15 min.", "r²SCAN+U single point, 29 runs (spin-polarised): from 12 s (42 atoms, 12 k-points, light settings) to 5.9 min (84 atoms, 48 k-points) on 16 vCPUs (AMD EPYC), summing to 21 min.", "r²SCAN+U single point (42 atoms, 24 k-points, light settings): 23 s on 4 vCPUs (AMD EPYC).", "r²SCAN+U relaxation, 2 runs (42 atoms, spin-polarised): 38 s (18 k-points, 9 steps) and 39 s (24 k-points, 7 steps) on 16 vCPUs (AMD EPYC).", "r²SCAN+U single point with band energies, 2 runs (42 atoms, 96 k-points, spin-polarised): 2.3 min (bands at 46 k-points) and 2.8 min (bands at 109 k-points) on 16 vCPUs (AMD EPYC).", "Together these used 11 vCPU-hours."]}}